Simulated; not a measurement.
{"formula": "EuYF5", "space_group": "C2/c", "property": "band gap", "method": {"name": "HSE06, without phonons or spin–orbit coupling", "program": "our DFT code", "known_error": "In our tests on three rock-salt chalcogenides of divalent europium, HSE06's gap was 1 to 1.5 eV narrower than the measured one, and we have no test on its other compounds."}, "notes": ["The least direct gap is taken within one spin.", "With divalent europium this gap depends on the code: VASP's is usually about 0.3 eV narrower than our DFT code's.", "HSE06's band edges were sought on its k-mesh, at points where the ground state's bands lie at or near their edges, and where its own levels pointed to a narrower gap. So a place that symmetry doesn't fix is usually taken from those bands, and is only rough.", "HSE06 with spin–orbit coupling isn't set up here for magnets.", "Coordinates of k are in the reciprocal axes of the conventional cell.", "The remaining notes are on the crystal's structure and ground state.", "r²SCAN can make the volume of a compound of divalent Eu 5% too small.", "r²SCAN puts europium's filled 4f states too high, so the real gap may be much wider than r²SCAN's.", "r²SCAN can choose the wrong magnetic order, or give one to a crystal that really has none."], "caution": "The crystal's structure or ground state is in some doubt; see the notes after the results.", "structure": {"cell": {"a": 4.298, "b": 15.658, "c": 5.67, "beta": 93.07}, "sites": [["Eu", "4e", 0, 0.1759, 0.25], ["Y", "4e", 0, 0.4236, 0.25], ["F", "4e", 0, 0.8757, 0.25], ["F", "8f", 0.0094, 0.3102, 0.0008], ["F", "8f", 0.2346, 0.4617, 0.6027]], "relaxed_in": "r²SCAN", "starting_structure": "a guess, made by putting other elements into another crystal's structure, and relaxing or resizing it with learned potentials"}, "values": {"band_gap_eV": 3.65, "gap_type": "indirect, but nearly direct", "valence_top_at": "near k = (0.39, 0.03, 0.22)", "conduction_bottom_at": "Γ", "least_direct_gap_eV": 3.66, "least_direct_gap_at": "Γ", "band_gap_with_spin_orbit_eV": null}, "ground_state": {"method": "r²SCAN", "program": "our DFT code", "energy_above_hull_meV_per_atom": 0, "band_gap_eV": 1.34, "magnetic_order": "ferromagnetic", "kind_of_order_is_decided_in_this_method": false}, "notes_on_the_results": {"notes": ["Both edges belong to the majority spin.", "The remaining notes are on the crystal's structure and ground state.", "The magnetic order is undecided, since the lowest states are too close to rank with confidence.", "The gap depends on the order: in r²SCAN and on the same k-points, another state, with opposed spins and no net moment, has a gap that is 0.09 eV wider."]}, "run_times": {"this_property": ["Our DFT code, HSE06 single point with band energies (14 atoms, 36 k-points, bands at 6 k-points, spin-polarised): 83 s on 16 vCPUs (Intel Xeon)."]}}